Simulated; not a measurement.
{"formula": "K2USnO6", "space_group": "Fm-3m", "property": "refractive index and optical absorption", "method": {"name": "r²SCAN with spin–orbit coupling, by independent particles, with the shift that would give HSE06's gap without the coupling, and without excitons, local fields or phonons", "program": "dft", "known_error": "In our tests it missed 15 measured gaps of compounds of Tl, Pb or Bi by 0.4 eV on average, mostly too low, and eight refractive indices were 4% too high."}, "notes": ["Each transition is smeared by 0.1 eV, which limits how well an onset is placed.", "The remaining notes are on the crystal's structure and ground state.", "Where empty 5f levels set the gap, that in r²SCAN can be far narrower than a hybrid functional's, and we haven't tested it against measurement.", "With spin–orbit coupling a gap in r²SCAN is usually too narrow, so it needn't be nearer the real one than the gap without."], "caution": "Some of these results are doubtful; see the notes after them.", "structure": {"cell": {"a": 8.301}, "sites": [["K", "8c", 0.25, 0.25, 0.25], ["U", "4a", 0, 0, 0], ["Sn", "4b", 0.5, 0.5, 0.5], ["O", "24e", 0.2506, 0, 0]], "relaxed_in": "r²SCAN", "starting_structure": "a calculated one from the Alexandria database"}, "values": {"refractive_index_at_long_wavelengths": 1.98, "electronic_permittivity": 3.92, "refractive_index_at_589_nm": 2.03, "abbe_number": 24, "onset_of_direct_absorption_at_1_per_μm_eV": 3.56, "onset_above_band_gap_eV": 0.12, "onset_of_direct_absorption_at_10_per_μm_eV": 4.39, "direct_absorption_at_589_nm_per_μm": 0, "efficiency_of_an_ideal_solar_cell_0.5_μm_thick_by_direct_absorption_percent": 1.1}, "ground_state": {"method": "r²SCAN", "program": "dft", "energy_above_hull_meV_per_atom": 0, "magnetic_order": "none"}, "notes_on_the_results": {"notes": ["Every transition is moved up by 1.55 eV, which without the coupling would make the least direct gap 3.79 eV, as in HSE06. The coupling narrows r²SCAN's least direct gap by 0.33 eV, to 1.91 eV, which the shift makes 3.45 eV. It narrows r²SCAN's band gap by 0.34 eV, and the same change turns the 3.79 eV in HSE06 into 3.44 eV.", "Up to 10 eV, the mean ε₂, smoothed by 0.1 eV, has peaks of 3.0 at 4.8 eV, 4.9 at 6.9 eV, 5.1 at 7.5 eV and 2.4 at 9.6 eV.", "Without the coupling, by the same functional and shift, absorption would reach 1 per μm at 4.38 eV, which is 0.59 eV above its band gap of 3.79 eV; the index at 589 nm would be 2.04; the Abbe number would be 24.8; a film's efficiency would be 0.0%.", "With an empty 5f shell, the real absorption can begin far under HSE06's gap. UO₃'s begins about 1 eV under it (Wei et al., Chem. Sci. 16, 6744, 2025), and uranyl salts absorb from 2.5 eV (Skrodzki et al., Sci. Rep. 8, 11629, 2018), though our HSE06 gives UO₂F₂ a gap of 5.0 eV. r²SCAN misplaces the f levels of uranium, so the transitions from or to them are unreliable."]}, "run_times": {"this_property": ["HSE06 single point with band energies (10 atoms, 4×4×4 k-mesh, bands at 1 k-point): 17 s on 16 vCPUs (AMD EPYC).", "r²SCAN+SOC single point with band energies (10 atoms, 4×4×4 k-mesh, with a search for the band edges over many further k-points): 7 s on 16 vCPUs (Intel Xeon).", "r²SCAN+SOC single point with independent-particle optics (10 atoms, 5×5×5 k-mesh, 30×30×30 k-mesh for the optics, 86 empty bands): 30 min on 16 vCPUs (Intel Xeon).", "r²SCAN single point with independent-particle optics (10 atoms, 5×5×5 k-mesh, 30×30×30 k-mesh for the optics, 84 bands): 1.7 min on 16 vCPUs (AMD EPYC).", "r²SCAN single point with independent-particle optics (10 atoms, 5×5×5 k-mesh, 84 bands, k·p interpolation between the k-points): 27 s on 4 vCPUs (Intel Xeon).", "Together these used 8.7 vCPU-hours."]}}